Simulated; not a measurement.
{"property": "capture of carriers at a defect's level", "host": "monoclinic HfO₂", "formula": "HfO2", "space_group": "P2_1/c", "defect": "W on a site of Hf next to an interstitial H", "symbol": "W_Hf–H_i", "level": "(+3/+2)", "series": ["Capture at the levels of W_Hf–H_i in monoclinic HfO₂", "Capture at the (+3/+2) level of W_Hf in monoclinic HfO₂, alone and with a neighbouring defect", "Capture at the (+3/+2) level of H_i in monoclinic HfO₂, alone and with a neighbouring defect"], "method": "Every value is calculated by DFT, and not measured, in our plane-wave PAW DFT code. Each is under its method's name: the screened hybrid HSE06; DD-r²SCAN, which is r²SCAN with a share of 1/ε∞ = 0.22 of unscreened exact exchange; the middle-range hybrid HISS; or plain r²SCAN, whose gap is too narrow. The cell has 144 sites, on r²SCAN's lattice, with one mean-value k-point and smooth cutoffs centred on 510 eV (HSE06 and HISS) and 540 eV (DD-r²SCAN and r²SCAN). Each charge's start came from a search of many sites, shapes and spins in r²SCAN and HSE06, on an earlier build. HSE06 relaxed those starts. To find two states that a downhill path joins, one charge's structure is then given the other charge and relaxed. Each method relaxed both states at those spins, and followed each along the line through the minima, with closed shells kept unpolarised. Lower electronic states were searched for at both minima's structures, and not at the other points. The points take a looser SCF tolerance than the default, which moved a test's energy by under 0.2 meV. Where the carrier leaves its orbital on the defect, the difference of the two curves is extended as a straight line. Levels have Kumagai and Oba's correction (Phys. Rev. B 89, 195205), and count from that method's own band edges. The ions beyond the cell are added, as a second vibration that a point charge displaces, to the relaxation energies, Huang–Rhys factors, light, barriers and cross-sections. Cross-sections follow Alkauskas, Yan and Van de Walle (Phys. Rev. B 90, 075202), on each method's anharmonic curves. All take HSE06's electron–phonon coupling with the bands within 26 meV of the edge, uncorrected for the cell's charge, and a point charge's Sommerfeld factor at HSE06's harmonic mean mass. That analysis is by our own code. There is no spin–orbit coupling, dispersion term, vibrational entropy or narrowing of the gap by vibrations.", "lab_check": {"result": "This kind missed most of the marks that were set before it was compared with measurements. Only its levels passed. The figures are HSE06's, mostly for Si, Ge and GaN, and no gate oxide or silicon nitride was checked.", "levels": "Passed in HSE06 and DD-r²SCAN, and missed in the other two. 55 of 57 were found, and missed by 0.13 eV on average (10% of the gap), and by up to 0.67. DD-r²SCAN's missed by 0.13, HISS's by 0.18 and r²SCAN's by 0.28. Differences within a host missed by 0.14 eV, which is 90% of their mean size, though those over 0.2 eV had the right sign in 93% of pairs. The only three in oxides (Ga₂O₃ and ZnO) were all about 0.4 eV too shallow (34 to 71% of their depth). HSE06's gaps of GaN and AlN are 8% too narrow, and the other hybrids' 5 to 16% too wide. Oxides' gaps may be further off.", "relaxation_energies": "Missed. 20 were too large by 0.17 eV on average (53% of the measured mean), as an offset and not a factor, and the other hybrids' were larger still. In GaN about 0.07 eV of that comes from how the measured ones are defined. Changes within a host were good to 28%, and those over 0.1 eV had the right sign in 96% of pairs. Ten phonon energies were 37% too low, largely as they leave out the ions beyond the cell.", "light": "Missed. All 16 energies were too low, by 0.45 eV on average (17%; DD-r²SCAN's missed by 12% and HISS's by 11%) and by up to 1.3 in ZnO, though changes over 0.2 eV within a host all had the right sign. Ten widths in GaN were within 11% on average, but their order was unreliable.", "cross_sections": "Missed badly. 30 of 44 got a value. The 16 that release under three times their relaxation energy were off by a median factor of 10, and by up to 10⁵. The other 14 were off by a median factor of about 6,000, and by up to 10¹⁰ or more, nearly all too low, as were all 7 at attractive centres.", "barriers": "Missed. The cross-sections' own had a value for only 11, which missed by 0.02 eV on average, or as much as their size. Of the 16 classical barriers on the curves, 8 were under 0.1 eV, and the rest were 0.12 to 2.3 eV. So a high barrier or a small cross-section here doesn't show that the real capture is slow."}, "known_error": "A random sample, of 69 levels of 25 defects, was repeated in HSE06 in a cell about twice as large, at one k-point. In gaps over 2 eV the levels moved by 0.3% of the gap on average, the relaxation energies by 1.5% of their mean and the barriers by 5% of theirs. In narrower gaps those were 1.3%, 7% and 27%, the last mostly in a few cases. Cross-sections typically moved under twofold, but at worst by over 10⁵ (in Ge). By the later, fuller set of those repeats, about one in nine distances between the minima, and one in seven Huang–Rhys factors, moved by 10% or more. Searching 26 crossings in all coordinates changed their barriers by about 20% of their mean, and lowered 5 by over 0.1 eV. In a small cell, VASP's HSE06 repeated 172 sums of the two relaxation energies to 0.3% of their mean in the wider gaps, and to 0.5% in the narrower. In one more it ended in another electronic state, and was 55% higher. A barrier that rests on an extended curve is rough. Searching 61 defects again, with three times the random moves, found a lower state at 7 of their 183 stable charges (4%).", "definitions": "Q is the mass-weighted distance along the straight line from the higher charge's minimum (x = 0) to the lower's (x = 1). A charge's relaxation energy is its energy at the other's structure above its own minimum. Its phonon energy is from the cell's curvature along Q about that minimum, and its Huang–Rhys factor counts the phonons in its relaxation. A barrier on the curves is the least classical energy at which the two states meet, with the carrier at its band's edge. Tunnelling or a crossing off the line can make a real activation energy far lower, and a repulsive centre's field adds to it. Marcus's is (released − λ)²/4λ, for the mean relaxation energy λ, where the two are within twofold. A capture is inverted if it releases more than the final charge's relaxation energy. Light's energies are vertical ones, between the level and that band's edge. They're given where they lie in the gap and both charges keep the carrier on the defect, and don't show that it glows. A width is at half height, for a Gaussian. It takes one vibration along the line for all those in the cell, and so is narrower than they would give wherever soft and stiff ones both take part. A cross-section is for direct capture by many phonons alone, into one final structure, and is the coefficient over √(3kT/m), with the density-of-states mass. It leaves out capture through excited or hydrogen-like states, other vibrations, Auger capture and light, so a real one can be far larger. The carrier is taken to be in its band, though many oxides trap holes by themselves. A host's atom between the sites, with an empty site beside it, has sometimes just swung aside by about 1 Å, with its bonds whole. A small v is a vacancy.", "notes_with_values_in_HSE06_unless_they_name_another_method": ["In this host HSE06 traps a hole with no defect, about 0.11 eV from its band's edge. So a defect binds one only by as much as its level is deeper than that."], "band_gap_eV": {"HSE06": 5.72, "DD-r²SCAN": 6.58, "HISS": 6.58, "r²SCAN": 4.59}, "level_above_valence_band_eV": {"HSE06": 2.62, "DD-r²SCAN": 2.94, "HISS": 2.95, "r²SCAN": 2.03}, "distance_between_the_minima_u½Å": {"HSE06": 1.57, "DD-r²SCAN": 1.6, "HISS": 1.57, "r²SCAN": 1.51}, "longest_move_of_an_atom_Å": {"HSE06": 0.12, "DD-r²SCAN": 0.13, "HISS": 0.12, "r²SCAN": 0.12}, "part_of_each_relaxation_energy_from_ions_beyond_the_cell_eV": 0.28, "states": [{"charge": 3, "net_spin_μB": 0, "structure_in_HSE06": "One W lies on a 7-fold site of Hf, with 7 O at 1.85 to 2.17 Å. One H lies between the sites, with 1 O at 0.97 Å. Those two atoms are 2.96 Å apart.", "relaxation_energy_eV": {"HSE06": 0.9, "DD-r²SCAN": 0.94, "HISS": 0.98, "r²SCAN": 0.83}, "phonon_energy_meV": {"HSE06": 47, "DD-r²SCAN": 48, "HISS": 50, "r²SCAN": 46}, "Huang_Rhys_factor": {"HSE06": 17.0, "DD-r²SCAN": 17.0, "HISS": 17.0, "r²SCAN": 15.0}}, {"charge": 2, "net_spin_μB": 1, "structure_in_HSE06": "One W lies on a 7-fold site of Hf, with 7 O at 1.92 to 2.19 Å. One H lies between the sites, with 1 O at 0.97 Å. Those two atoms are 2.95 Å apart.", "relaxation_energy_eV": {"HSE06": 0.94, "DD-r²SCAN": 0.98, "HISS": 1.02, "r²SCAN": 0.86}, "phonon_energy_meV": {"HSE06": 46, "DD-r²SCAN": 47, "HISS": 49, "r²SCAN": 46}, "Huang_Rhys_factor": {"HSE06": 17.0, "DD-r²SCAN": 18.0, "HISS": 18.0, "r²SCAN": 16.0}}], "electron_capture": {"reaction": "W_Hf–H_i(+3) + e⁻ → W_Hf–H_i(+2)", "centre": "attractive", "energy_released_eV": {"HSE06": 3.1, "DD-r²SCAN": 3.64, "HISS": 3.63, "r²SCAN": 2.55}, "barrier_rests_on_an_extended_curve_in": "HSE06 and DD-r²SCAN", "Marcus's_barrier_eV": {"HSE06": 1.29, "DD-r²SCAN": 1.88, "HISS": 1.74, "r²SCAN": 0.86}, "emitted_light_eV": {"HSE06": 2.16, "DD-r²SCAN": 2.66, "HISS": 2.61, "r²SCAN": 1.69}, "its_width_at_0_K_eV": {"HSE06": 0.55, "DD-r²SCAN": 0.57, "HISS": 0.58, "r²SCAN": 0.53}, "absorbed_light_that_frees_the_carrier_eV": {"HSE06": 4.0, "DD-r²SCAN": 4.57, "HISS": 4.61, "r²SCAN": 3.38}, "doubts_on_the_cross_section": "In HSE06 the capture releases over three times its relaxation energy, where one vibration gives far too little, and other routes usually take over. An attractive centre often captures much faster through its hydrogen-like states.", "direct_multiphonon_cross_section_at_300_K_cm²": {"HSE06": 2.6e-23, "DD-r²SCAN": "under 1e-24", "HISS": "under 1e-24", "r²SCAN": 1.7e-20}, "in_HSE06": {"coupling_eV_per_u½Å": 0.021, "coupling_taken_at": "W_Hf–H_i(+2)", "Sommerfeld_factor_at_300_K": 31.0, "coefficient_at_300_K_cm³_per_s": 2.4e-16, "cross_section_cm²": {"150 K": 5.1e-24, "450 K": 3e-22}, "its_activation_energy_near_300_K_eV": 0.12}}, "hole_capture": {"reaction": "W_Hf–H_i(+2) + h⁺ → W_Hf–H_i(+3)", "centre": "repulsive", "energy_released_eV": {"HSE06": 2.62, "DD-r²SCAN": 2.94, "HISS": 2.95, "r²SCAN": 2.03}, "Marcus's_barrier_eV": {"HSE06": 0.79, "DD-r²SCAN": 1.03, "HISS": 0.95, "r²SCAN": 0.42}, "emitted_light_eV": {"HSE06": 1.72, "DD-r²SCAN": 2.01, "HISS": 1.97, "r²SCAN": 1.2}, "its_width_at_0_K_eV": {"HSE06": 0.53, "DD-r²SCAN": 0.54, "HISS": 0.55, "r²SCAN": 0.51}, "absorbed_light_that_frees_the_carrier_eV": {"HSE06": 3.56, "DD-r²SCAN": 3.92, "HISS": 3.96, "r²SCAN": 2.89}, "doubts_on_the_cross_section": "The coupling along the line is very weak, as it is where symmetry forbids it, so other vibrations, or a band just past the edge, may carry the capture. A point charge overstates the repulsion of so heavy or weakly screened a carrier.", "direct_multiphonon_cross_section_at_300_K_cm²": {"HSE06": "under 1e-24", "DD-r²SCAN": "under 1e-24", "HISS": "under 1e-24", "r²SCAN": "under 1e-24"}, "in_HSE06": {"coupling_eV_per_u½Å": 0.0018, "coupling_taken_at": "W_Hf–H_i(+3)", "Sommerfeld_factor_at_300_K": 6.9e-06}}, "agreement_between_methods": {"the_level_lies": {"in the gap's lower half": "HSE06, DD-r²SCAN, HISS and r²SCAN"}, "the_lower_barrier_on_the_curves_is": {"the hole's": "HSE06, DD-r²SCAN, HISS and r²SCAN"}, "the_electron's_capture_is": {"inverted": "HSE06, DD-r²SCAN, HISS and r²SCAN"}, "the_hole's_capture_is": {"inverted": "HSE06, DD-r²SCAN, HISS and r²SCAN"}, "range_of_λ_among_the_hybrids_as_percent_of_its_mean": 8}, "atoms_in_HSE06": {"orbital_that_takes_the_carrier": "By Löwdin's projections at x = 0.5 and one k-point, which can make like atoms differ, it has 68% on W1 (mostly d), and 1% on the half of the atoms that is furthest from the defect.", "bonds_and_near_distances_that_change_most_Å_from_+3_to_+2": ["O5–Hf4 2.431 → 2.293", "O5–W1 1.959 → 2.093", "Hf3–O2 2.299 → 2.213", "Hf5–O3 2.214 → 2.129", "O2–W1 1.853 → 1.916", "Hf6–O2 2.207 → 2.147"], "columns": "atom | place at x = 0, in Å from the defect's middle | move to x = 1, in Å | moments at x = 0 and 1, in μB | Bader charges likewise", "nearest_atoms": ["W1 | -0.58 -0.15 1.36 | 0.01 -0.01 0.02 | 0.00 0.77 | 3.23 2.88", "H1 | 0.58 0.15 -1.36 | 0.01 -0.01 0.04 | 0.00 0.00 | 0.61 0.61", "O1 | 0.95 -0.62 -1.82 | 0.00 0.01 0.00 | 0.00 0.00 | -1.33 -1.33", "O2 | 0.51 -1.50 0.71 | 0.00 -0.07 -0.04 | 0.00 0.02 | -1.21 -1.26", "O3 | 0.97 0.91 1.59 | 0.03 0.06 0.01 | 0.00 0.03 | -1.22 -1.28", "O4 | 1.56 1.76 -0.97 | 0.01 0.02 -0.01 | 0.00 0.00 | -1.37 -1.37", "O5 | -1.15 1.21 0.06 | 0.00 0.09 -0.08 | 0.00 0.04 | -1.30 -1.36", "O6 | -2.05 -1.16 2.22 | -0.03 -0.03 0.05 | 0.00 0.02 | -1.31 -1.34", "O7 | 0.10 -0.71 3.16 | 0.04 -0.04 0.00 | 0.00 0.02 | -1.28 -1.29", "O8 | -1.60 1.36 2.53 | -0.02 0.02 0.00 | 0.00 0.02 | -1.36 -1.38", "O9 | -1.67 -1.13 -0.24 | -0.02 0.01 0.01 | 0.00 0.01 | -1.35 -1.36", "O10 | -0.79 1.43 -2.63 | 0.00 0.00 -0.04 | 0.00 0.00 | -1.41 -1.41", "Hf1 | 2.91 0.37 -1.72 | 0.00 0.00 0.00 | 0.00 0.00 | 2.77 2.77", "Hf2 | 0.27 -0.07 -3.93 | 0.00 0.00 0.00 | 0.00 0.00 | 2.78 2.77", "Hf4 | -0.12 2.95 -1.28 | -0.02 -0.02 0.01 | 0.00 0.01 | 2.76 2.77", "Hf5 | 2.32 2.51 0.87 | -0.02 -0.01 0.01 | 0.00 0.01 | 2.79 2.79", "Hf6 | 2.35 -2.70 0.92 | -0.03 0.01 -0.01 | 0.00 0.01 | 2.78 2.78"]}, "curves_in_HSE06": {"columns": "x | Q in u½Å | the cell's energy in eV above its own minimum, of W_Hf–H_i(+3) | of W_Hf–H_i(+2). Brackets mark a point that the curve leaves out, as one charge's electrons are changing their state there or before it, and a dash one that wasn't obtained.", "points": ["-1.86 | -2.92 | 2.623 | –", "-1.40 | -2.20 | 1.418 | (3.899)", "-0.94 | -1.47 | 0.614 | 2.530", "-0.47 | -0.74 | 0.148 | 1.430", "0.00 | 0.00 | 0.000 | 0.652", "0.25 | 0.39 | 0.040 | 0.364", "0.50 | 0.78 | 0.158 | 0.161", "0.75 | 1.18 | 0.351 | 0.040", "1.00 | 1.57 | 0.617 | 0.000", "1.47 | 2.30 | 1.303 | 0.138", "1.98 | 3.10 | 2.324 | 0.599", "2.49 | 3.91 | 3.655 | 1.402", "3.03 | 4.76 | 5.355 | 2.606"]}, "host_crystal": {"primitive_cell_Å": ["5.1136 0.0000 -0.0068", "0.0000 5.1816 0.0000", "-0.8647 0.0000 5.2237"], "supercell_matrix": [[-1, 2, -1], [1, 2, 1], [2, -1, -1]], "nearest_image_Å": 12.4, "means_over_directions_in_r²SCAN": {"optical_permittivity": 4.55, "static_permittivity": 17.6, "mean_longitudinal_optical_phonon_meV": 83}, "masses_of_one_band_and_valley_in_HSE06": {"electron": {"density_of_states": 1.6, "harmonic_mean": 1.3}, "hole": {"density_of_states": 3.1, "harmonic_mean": 2.7}}}, "notes_on_the_results": {"notes_with_values_in_HSE06_unless_they_name_another_method": ["In the search for starts this pair at +3 and +2 lay above its separated parts at every Fermi level, so there it isn't bound, and would last only while they can't move."]}, "run_times": ["HSE06 relaxation and search for lower electronic states in our DFT code, 3 runs (145 atoms): 30 to 46 s each on one H100.", "HSE06 in our DFT code: both charges' relaxations, the points of both curves, and the searches for lower electronic states (145 atoms): 291 s on one H100.", "HSE06 relaxation of the perfect supercell, and band edges in the primitive cell, in our DFT code (144 atoms): 19 s on one H200.", "HSE06 electron–phonon couplings with the band edges in our DFT code (145 atoms): 183 s on one H100.", "DD-r²SCAN in our DFT code: both charges' relaxations, the points of both curves, and the searches for lower electronic states (145 atoms): 422 s on one H100.", "DD-r²SCAN relaxation of the perfect supercell, and band edges in the primitive cell, in our DFT code (144 atoms): 17 s on one H200.", "HISS in our DFT code: both charges' relaxations, the points of both curves, and the searches for lower electronic states (145 atoms): 347 s on one H100.", "HISS relaxation of the perfect supercell, and band edges in the primitive cell, in our DFT code (144 atoms): 49 s on one H200.", "r²SCAN in our DFT code: both charges' relaxations, the points of both curves, and the searches for lower electronic states (145 atoms): 1,665 s on 32 vCPUs (Intel Xeon 6975P-C).", "r²SCAN relaxation of the perfect supercell, and band edges in the primitive cell, in our DFT code (144 atoms): 20 s on 32 vCPUs (AMD EPYC)."]}